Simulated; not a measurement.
{"formula": "Ga7BN8", "space_group": "Cm", "property": "vacancy", "of": {"defect": "Ga vacancy", "site": ["Ga", "4b", 0.3446, 0.2446, 0.1737], "charge": 0}, "method": {"name": "r²SCAN supercell, relaxed in a fixed cell", "program": "dft", "known_error": "In 25 pure metals the vacancy's energy was 0.3 eV from the measured one on average and up to 1.1 eV off, and five vacancies other than O's in compounds with a gap were 0.2 to 1.1 eV too low; no alloy or metallic compound was checked, and of magnetic compounds only two oxides, whose O vacancies were 0.3 and 0.9 eV too high."}, "notes": ["It is in a supercell of 96 atoms that repeats every 10.1 Å.", "In the compound the chemical potential of Ga is at most its element's, and wherever it is lower, the vacancy costs less by as much.", "Only the neutral defect was calculated, though in a crystal with a gap a charged one may cost less.", "An element's sites are numbered in the order in which the structure lists them.", "The remaining notes are on the crystal's structure and ground state.", "The gap in r²SCAN is typically 20 to 30% too narrow, by our tests."], "values": {"formation_energy_with_its_atom_put_in_its_element_eV": 5.84, "the_same_with_no_atom_moved_eV": 7.42, "element_as": "α-Ga (space group Cmce)", "change_of_net_moment_muB": 1.0}, "structure": {"cell": {"a": 10.127, "b": 6.215, "c": 7.377, "beta": 133.1}, "sites": [["Ga", "2a", 0, 0, 0], ["Ga", "2a", 0.0972, 0, 0.6761], ["Ga", "2a", 0.5184, 0, 0.0025], ["Ga", "4b", 0.2661, 0.2506, 0.5136], ["Ga", "4b", 0.3446, 0.2446, 0.1737], ["B", "2a", 0.5934, 0, 0.6744], ["N", "2a", 0.3287, 0, 0.0038], ["N", "2a", 0.4301, 0, 0.6711], ["N", "2a", 0.792, 0, 0.9683], ["N", "2a", 0.9101, 0, 0.6752], ["N", "4b", 0.0777, 0.2775, 0.5267], ["N", "4b", 0.1548, 0.2452, 0.1754]], "relaxed_in": "r²SCAN", "starting_structure": "an ordered model of a disordered alloy, made by putting other elements into a structure from the Materials Project or the Crystallography Open Database and relaxing it with the learned potential PET-OMat"}, "ground_state": {"method": "r²SCAN", "program": "dft", "energy_above_hull_meV_per_atom": 136, "magnetic_order": "none"}, "notes_on_the_results": {"notes": ["Of the sites that DFT relaxed, the cheapest is Ga5.", "Relaxing moves the nearest atoms: 4 N by between 0.30 Å inwards and 0.17 Å outwards. That counts only the distance from the site, and the whole move is up to 1.23 Å. The distances that shorten by 0.4 Å or more, to under 3.6 Å, are 1 N–N from 3.47 to 1.36 Å, 3 Ga–N from 3.84 to 2.74 Å, 1 Ga–N from 3.13 to 2.72 Å, 2 Ga–N from 3.87 to 2.86 Å, 1 Ga–N from 3.91 to 3.02 Å, 2 N–N from 3.46 to 2.84 Å and 7 more, which may include new bonds.", "The crystal's gap in r²SCAN is 2.54 eV, and the vacancy leaves 2.0 electrons in it, about 0.3 eV above the valence band, and 3.0 electrons in it, about 0.8 eV above the valence band. Further filled levels lie up to about 0.1 eV above the valence band.", "A learned potential (PET-OMat) gave DFT its first guesses. It also pushed the atoms around this vacancy to look for other minima, and found three low ones, of which DFT took the lowest. That led DFT to the form that counts. Such a search can miss a still lower one. Eight further starting structures for DFT, on two of the sites, had a new bond between two of the vacancy's anions. Those gave no clearly lower form. Also relaxed: Ga2 from a pushed guess, at the same energy (its largest move is N's 1.19 Å, its shortest new contact is N–N at 1.36 Å and its highest filled level lies about 1.2 eV above the valence band); Ga5 from its first guess, 0.81 eV higher (its largest move is N's 0.28 Å); Ga2 from its first guess, 0.85 eV higher (its largest move is N's 0.25 Å); Ga4, 1.02 eV higher; Ga2 from a starting structure with bonded anions, 2.43 eV higher; Ga5 from a starting structure with bonded anions, 2.66 eV higher; Ga5 from a starting structure with bonded anions, 2.75 eV higher. Further sites were relaxed only with that potential, which can't rule out Ga1 and Ga3."]}, "run_times": {"this_property": ["The learned potential PET-OMat, relaxations of a supercell with a vacancy (95 atoms, 5 defect positions): 2.5 min on 16 vCPUs (AMD EPYC).", "r²SCAN relaxation in a fixed cell, 27 runs (6 k-points): from 27 s (95 atoms, 5 steps) to 1.7 min (95 atoms, spin-polarised, 6 steps) on 16 vCPUs (AMD EPYC), summing to 30 min.", "r²SCAN single point, 45 runs (95 atoms, spin-polarised): from 32 s (6 k-points) to 6.5 min (3×3×3 k-mesh) on 16 vCPUs, summing to 43 min.", "r²SCAN single point, 2 runs (16 atoms): 13 s (36 k-points) and 29 s (162 k-points) on 4 vCPUs (AMD EPYC).", "Together these used 20 vCPU-hours.", "Its runs, timed or not, include those on the perfect crystal, but not any shared ones behind its element's energy."]}}